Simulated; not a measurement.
{"reaction": "ReCp(CO)2(thf) → ReCp(CO)2 + THF", "what": "Loss of thf from dicarbonyl(cyclopentadienyl)(tetrahydrofuran)rhenium as a neutral molecule, in the gas", "ligands": {"Cp": "cyclopentadienyl", "CO": "carbonyl", "thf": "tetrahydrofuran"}, "about": "Each species is calculated as one uncharged molecule in vacuum, in its lowest form found, whatever its form in a real solid, liquid or vapour. Molecules are chosen to fill series, and some have never been made.", "series": ["Loss of L from ReCp(CO)2L as a neutral molecule, in the gas"], "method": {"program": "The DFT code, in Gaussian basis sets, with all electrons and scalar relativity (X2C).", "structures": "Shapes, conformers and spins were searched with the learned potential OrbMol-v2. The lowest few of each spin were then relaxed in PBE0-D3(BJ), which also gave the harmonic vibrations. That used x2c-TZVPPall on C and H, and the energies' basis on other atoms.", "energies": "Single points on those structures, each with a search for lower electronic states, in x2c-TZVPPall (quadruple zeta from K on) with added diffuse functions, and with no counterpoise correction. Open shells are unrestricted, and so is a singlet where that lowers it. Each species has the spin that is lowest in ωB97M-V, which is the main method. ωB97M(2) is a double hybrid. Its second-order term can fail badly for a partly filled d shell, above all in the first row.", "CCSD(T)": "On restricted Hartree–Fock orbitals, in x2c-TZVPPall, plus MP2's change on going to x2c-QZVPPall with added diffuse functions. Hf to Hg instead have cc-pwCVTZ-PP and cc-pwCVQZ-PP, with core potentials. The valence is correlated, with any shells just under it, and the rest is frozen. It isn't extrapolated to a complete basis.", "thermal_terms": "An ideal gas at 1 bar, of rigid rotors with PBE0-D3(BJ)'s unscaled harmonic vibrations. The entropy of modes under about 100 cm⁻¹ is damped by Grimme's formula. Only one conformer counts, so entropies and free energies of floppy molecules are rough. All the methods share these terms, and the spin–orbit shift.", "charges_and_bond_orders": "Intrinsic charges and spin populations come from the DFT code's own form of intrinsic atomic orbitals, and bond orders are Wiberg–Mayer indices in similar orbitals.", "spin_orbit_coupling": "Its shift is that of self-consistent two-component PBE0, in a triple-zeta basis with spin–orbit core potentials on heavy atoms. A light degenerate radical has its first-order lowering instead, and a free F, Cl or Br atom has its hydride's shift plus that lowering (an atom's from the DFT code's built-in PBE atom)."}, "check_against_measurements": "This reaction counts as unchecked, as the check had too few cases like it. On 25 measured binding enthalpies of neutral ligands (mostly CO on transition metals, and amines and ethers on group 13), ωB97M-V is off by a mean of 13 kJ/mol (12%), and misses the marks that were set beforehand.", "check_of_the_search": "Of 139 random reactions that were searched again, with 2.5 times the effort and other random starts, 0 of 263 species and 2 of 32 saddles came out over 4 kJ/mol lower. The largest fall in a barrier was 41 kJ/mol (13%). The reaction enthalpies moved by a mean of 0.1 kJ/mol (0.04%). That leaves out 1 whose repeat hadn't ended.", "products_less_reactants": {"enthalpy_at_298_K_kJ_per_mol": {"ωB97M-V": 127.8, "PBE0-D3(BJ)": 121.6, "r²SCAN-D4": 126.2, "ωB97M(2)": 139.4, "CCSD(T)": 132.6}, "agreement": "The 5 values agree on its sign. They span 18 kJ/mol, or 14% of ωB97M-V's.", "its_parts_kJ_per_mol": {"ωB97M-V electronic energy": 139.0, "spin–orbit shift": -3.6, "PBE0-D3(BJ) zero-point energy": -6.6, "heating to 298 K": -1.0}, "PBE0-D3(BJ)_entropy_at_298_K_J_per_mol_K": 171, "ωB97M-V_Gibbs_energy_at_1_bar_kJ_per_mol": {"298 K": 77, "500 K": 40, "700 K": 3}, "D3(BJ)_dispersion's_part_of_PBE0's_value_kJ_per_mol": 21.2}, "the_broken_bond_in_PBE0-D3(BJ)": {"ligand": "thf", "distances_Å": {"Re–O": 2.195}, "bond_order": 0.3, "relaxed_force_constant_N_per_m": 132, "ligand's_intrinsic_charge_e": 0.19, "ligand's_Bader_charge_e": 0.07, "electronic_energy_to_part_the_unrelaxed_fragments_kJ_per_mol": 138, "their_relaxation_afterwards_kJ_per_mol": {"the rest": -2, "the ligand": -3}}, "ceilings_on_the_rate": {"method": "A rough ceiling, as no path was searched: the equilibrium constant, times the rate at which the two products would rejoin if every collision of hard spheres 5 Å across did so, and at most kT/h. A barrier to rejoining, a change of spin or the need to line up makes the real rate lower, perhaps by powers of ten. It's the forward rate alone, in the high-pressure limit, so a small molecule at a reactor's pressure can be far slower, and a surface far faster. The rates aren't checked against measurements, and an error of 10 kJ/mol changes one 8-fold at 300 °C. The methods share their entropies, whose error can be tenfold too, and isn't in the spread.", "200 °C": {"log10_of_the_rate_per_s": {"ωB97M-V": 4.8, "PBE0-D3(BJ)": 5.4, "r²SCAN-D4": 4.9, "ωB97M(2)": 3.5, "CCSD(T)": 4.2}, "spread_across_methods_in_powers_of_ten": 2.0, "in_ωB97M-V": {"set_by": "the products' parting", "ΔH_kJ_per_mol": 125, "log10_of_the_prefactor_of_exp(−ΔH/RT)_per_s": 18.6}}, "300 °C": {"log10_of_the_rate_per_s": {"ωB97M-V": 7.2, "PBE0-D3(BJ)": 7.8, "r²SCAN-D4": 7.4, "ωB97M(2)": 6.2, "CCSD(T)": 6.8}, "spread_across_methods_in_powers_of_ten": 1.6, "in_ωB97M-V": {"set_by": "the products' parting", "ΔH_kJ_per_mol": 124, "log10_of_the_prefactor_of_exp(−ΔH/RT)_per_s": 18.5}}, "400 °C": {"log10_of_the_rate_per_s": {"ωB97M-V": 9.0, "PBE0-D3(BJ)": 9.5, "r²SCAN-D4": 9.1, "ωB97M(2)": 8.1, "CCSD(T)": 8.6}, "spread_across_methods_in_powers_of_ten": 1.4, "in_ωB97M-V": {"set_by": "the products' parting", "ΔH_kJ_per_mol": 122, "log10_of_the_prefactor_of_exp(−ΔH/RT)_per_s": 18.5}}}, "species": [{"species": "ReCp(CO)2(thf)", "name": "dicarbonyl(cyclopentadienyl)(tetrahydrofuran)rhenium", "formula": "C11H13O3Re", "spin": "singlet", "spins_tried": ["singlet", "triplet", "quintet"], "starts_relaxed": {"by the learned potential": 42, "by DFT, until clearly higher": 4}, "in_PBE0-D3(BJ)": {"bonds_to_the_centre": [{"ligand": "Cp", "count": 1, "binds": "by 5 of its 5 possible donor atoms", "distances_Å": {"Re–C": [2.209, 2.21, 2.3, 2.303, 2.32]}, "sum_of_those_bonds'_orders": 1.48, "ligand's_intrinsic_charge_e": -0.35}, {"ligand": "CO", "count": 2, "distances_Å": {"Re–C": 1.883}, "bond_order": 1.31, "relaxed_force_constant_N_per_m": 414, "ligand's_intrinsic_charge_e": -0.23}, {"ligand": "thf", "count": 1, "distances_Å": {"Re–O": 2.195}, "bond_order": 0.3, "relaxed_force_constant_N_per_m": 132, "ligand's_intrinsic_charge_e": 0.19}], "angles_degrees": {"C–Re–C": [89], "C–Re–Cp": [124, 125], "C–Re–O": [94], "Cp–Re–O": [122]}, "centre's_charge_e": {"intrinsic": 0.6, "Bader": 1.21}, "dipole_moment_D": 6.05, "highest_filled_level_eV": -5.37, "orbital_gap_eV": 4.79, "zero_point_energy_kJ_per_mol": 581.4, "entropy_at_298_K_J_per_mol_K": 524, "strongest_harmonic_infrared_bands_[cm⁻¹,km/mol]": [[806, 38], [947, 94], [1098, 32], [1968, 1192], [2028, 971]], "atoms_Å": "Re 0.000 0.000 0.000; C -0.504 -0.851 1.976; C 0.796 -1.297 1.602; C 1.666 -0.156 1.578; C 0.881 0.975 1.911; C -0.445 0.567 2.187; H -1.365 -1.479 2.136; H 1.087 -2.320 1.430; H 2.724 -0.164 1.370; H 1.235 1.995 1.938; H -1.255 1.202 2.507; C 0.667 -1.107 -1.369; O 1.100 -1.861 -2.138; C -1.739 -0.270 -0.672; O -2.828 -0.491 -1.003; C 0.039 3.427 -2.864; C 1.486 3.462 -2.333; C 1.631 2.142 -1.602; O 0.307 1.854 -1.135; C -0.568 2.182 -2.226; H 0.004 3.356 -3.950; H -0.503 4.326 -2.574; H 2.223 3.561 -3.128; H 1.621 4.295 -1.643; H 2.283 2.166 -0.731; H 1.951 1.330 -2.263; H -0.588 1.332 -2.913; H -1.561 2.319 -1.805"}}, {"species": "ReCp(CO)2", "name": "dicarbonyl(cyclopentadienyl)rhenium", "formula": "C7H5O2Re", "spin": "singlet", "spins_tried": ["singlet", "triplet", "quintet"], "electronic_energies_of_other_low_spins_over_this_one_kJ_per_mol": {"triplet": {"ωB97M-V": 24.9, "PBE0-D3(BJ)": 25.3, "r²SCAN-D4": 21.1, "ωB97M(2)": 41.5}}, "starts_relaxed": {"by the learned potential": 58, "by DFT, until clearly higher": 3}, "in_PBE0-D3(BJ)": {"bonds_to_the_centre": [{"ligand": "Cp", "count": 1, "binds": "by 5 of its 5 possible donor atoms", "distances_Å": {"Re–C": [2.175, 2.175, 2.283, 2.284, 2.301]}, "sum_of_those_bonds'_orders": 1.75, "ligand's_intrinsic_charge_e": -0.24}, {"ligand": "CO", "count": 2, "distances_Å": {"Re–C": 1.898}, "bond_order": 1.25, "relaxed_force_constant_N_per_m": 385, "ligand's_intrinsic_charge_e": -0.16}], "angles_degrees": {"C–Re–C": [91], "C–Re–Cp": [124]}, "centre's_charge_e": {"intrinsic": 0.55, "Bader": 1.07}, "dipole_moment_D": 4.25, "highest_filled_level_eV": -6.11, "orbital_gap_eV": 3.31, "zero_point_energy_kJ_per_mol": 267.4, "entropy_at_298_K_J_per_mol_K": 398, "strongest_harmonic_infrared_bands_[cm⁻¹,km/mol]": [[532, 24], [623, 38], [818, 29], [2007, 1352], [2065, 1058]], "atoms_Å": "Re 0.000 0.000 0.000; C 1.461 1.336 -0.900; C 1.381 1.757 0.468; C 1.803 0.665 1.265; C 2.205 -0.408 0.432; C 1.969 -0.001 -0.923; H 1.239 1.939 -1.766; H 1.062 2.723 0.824; H 1.810 0.649 2.345; H 2.612 -1.351 0.756; H 2.194 -0.573 -1.808; C -1.444 0.913 -0.826; O -2.233 1.532 -1.396; C -0.480 -1.622 -0.862; O -0.664 -2.595 -1.454"}}, {"species": "THF", "name": "tetrahydrofuran", "formula": "C4H8O", "smiles": "C1CCOC1", "spin": "singlet"}], "run_times": ["search over shapes, conformers and spins, with the learned potential OrbMol-v2, 3 runs (13 to 28 atoms): 16 to 510 s each on 4 vCPUs (AMD EPYC).", "PBE0-D3(BJ) relaxations and vibrations, in the DFT code (28 atoms): 1,945 s on 16 vCPUs (AMD EPYC).", "single points in four functionals, with PBE0's charges and bond orders, in the DFT code (28 atoms): 325 s on 16 vCPUs (AMD EPYC).", "PBE0-D3(BJ) relaxations and vibrations, in the DFT code (15 atoms): 1,970 s on 8 vCPUs (AMD EPYC).", "single points in four functionals, with PBE0's charges and bond orders, in the DFT code, 2 runs (15 atoms): 318 to 714 s each on 8 vCPUs (AMD EPYC).", "PBE0-D3(BJ) relaxations and vibrations, in the DFT code (13 atoms): 22 s on 4 vCPUs (AMD EPYC).", "single points in four functionals, with PBE0's charges and bond orders, in the DFT code (13 atoms): 46 s on 4 vCPUs (AMD EPYC).", "PBE0 single points without and with spin–orbit coupling, in the DFT code (28 atoms): 37 s on 16 vCPUs (AMD EPYC).", "CCSD(T) in a triple-zeta basis, and MP2 in a quadruple-zeta one, in the DFT code (28 atoms): 103 s on one H200.", "PBE0 single points without and with spin–orbit coupling, in the DFT code (15 atoms): 28 s on 8 vCPUs (AMD EPYC).", "CCSD(T) in a triple-zeta basis, and MP2 in a quadruple-zeta one, in the DFT code (15 atoms): 425 s on 32 vCPUs (AMD EPYC).", "PBE0 single points without and with spin–orbit coupling, in the DFT code (13 atoms): 5 s on 4 vCPUs (AMD EPYC).", "CCSD(T) in a triple-zeta basis, and MP2 in a quadruple-zeta one, in the DFT code (13 atoms): 18 s on 16 vCPUs (AMD EPYC).", "PBE0-D3(BJ) single points of the two unrelaxed fragments, in the DFT code (15 atoms): 55 s on 8 vCPUs (AMD EPYC)."]}